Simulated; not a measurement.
{"formula": "Y3Mg2RhIr2In", "space_group": "Amm2", "property": "electric field gradients and quadrupole couplings", "method": {"name": "r²SCAN", "program": "dft", "known_error": "These runs use's own PAW data, which differ from the ground state's."}, "notes": ["The gradients are for atoms at rest. Vzz is the tensor's principal value of largest size. A coupling is the size of eQVzz/h, for the isotope's tabulated quadrupole moment Q (Stone, IAEA, INDC(NDS)-0833, 2021). A site's number counts its element's sites in the structure's order.", "Spin–orbit coupling is left out, which can move the gradients at and beside Ir and In. In our tests it moved some heavy elements' by next to nothing, and Bi's in Bi₂Se₃ by over half.", "At Y1, Y2, Mg, Rh and In, a coarser mesh of k-points may change the gradient by up to a quarter, or by 0.04 × 10²¹ V/m² where it is small."], "caution": "Some of these results are doubtful; see the notes after them.", "structure": {"cell": {"a": 3.998, "b": 12.688, "c": 7.356}, "sites": [["Y", "2a", 0, 0, 0], ["Y", "4d", 0, 0.2049, 0.3776], ["Mg", "4e", 0.5, 0.1231, 0.7096], ["Rh", "2a", 0, 0, 0.5874], ["Ir", "4e", 0.5, 0.1683, 0.0824], ["In", "2b", 0.5, 0, 0.3387]], "relaxed_in": "r²SCAN", "starting_structure": "a calculated one from the Open Quantum Materials Database"}, "values": {"sites": {"Y1": {"Vzz_1e21_V_per_m2": 3.24, "asymmetry": 0.31}, "Y2": {"Vzz_1e21_V_per_m2": 3.8, "asymmetry": 0.81}, "Mg": {"Vzz_1e21_V_per_m2": -0.75, "asymmetry": 0.03, "isotope": "25Mg", "quadrupole_coupling_size_MHz": 3.61, "highest_NQR_line_MHz": 1.08}, "Rh": {"Vzz_1e21_V_per_m2": -3.67, "asymmetry": 0.13}, "Ir": {"Vzz_1e21_V_per_m2": 18.9, "asymmetry": 0.66, "Vzz_axis": "along a", "isotope": "191Ir", "quadrupole_coupling_size_MHz": 372, "highest_NQR_line_MHz": 199}, "In": {"Vzz_1e21_V_per_m2": -4.4, "asymmetry": 0.59, "isotope": "115In", "quadrupole_coupling_size_MHz": 82.1, "highest_NQR_line_MHz": 13.3}}}, "ground_state": {"method": "r²SCAN", "program": "dft", "energy_above_hull_meV_per_atom": 24, "magnetic_order": "none"}, "notes_on_the_results": {"notes": ["By Löwdin's projections in the DFT code, Ir's d orbitals hold 8.35 electrons, and dxy + dx²−y² − (dxz + dyz)/2 − dz² is +0.01, with z along the axis of Vzz. These counts move charge from anions to cations, so they compare only between sites with like neighbours, and to about 0.03 electron. A positive imbalance makes Vzz more positive, but uneven p orbitals, which aren't counted, often outweigh it.", "The gradient at Ir is less sure than the known error says.", "Where the asymmetry is near 1, Vzz's sign and axis say little."]}, "run_times": {"this_property": ["r²SCAN single point with electric field gradients (9 atoms, 2,112 k-points): 4.3 min on 4 vCPUs (Intel Xeon).", "r²SCAN single point with electric field gradients on a coarser k-mesh as a check (9 atoms, 1,056 k-points): 1.9 min on 4 vCPUs (Intel Xeon).", "r²SCAN single point (9 atoms, 480 k-points): 51 s on 4 vCPUs (AMD EPYC).", "Together these used 28 vCPU-minutes."]}}